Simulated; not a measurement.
{"formula": "BaB4S7", "space_group": "Pmn2_1", "property": "lattice thermal conductivity", "of": {"temperature_K": 300}, "method": {"name": "the phonons' Boltzmann equation with three-phonon, four-phonon and isotope scattering, and wave-like tunnelling between branches, on forces from r²SCAN", "program": "The DFT code, phono3py 4.13 and FourPhonon 1.3, with our own scripts for the force constants", "known_error": "In our test of r²SCAN near 300 K on 44 crystals that are bonded in three dimensions, it lay typically 13% above single crystals' measured values and 50% above polycrystals', and one in ten was off by a factor of 2."}, "notes": ["The crystal is taken as perfectly ordered, and any mixing of its elements on one kind of site, as in a solid solution, would usually lower the conductivity, and greatly if their masses differ widely.", "The conductivity is a mean over directions, for the perfect lattice as it is at 0 K, whether or not that survives to this temperature.", "The force constants were fitted to the forces in 70 randomly displaced supercells, with Born charges found by perturbation theory with r²SCAN.", "The strongest bonds set the cubic forces' share, which says little of a loosely held atom.", "The carriers' medians are weighted by the heat that each mode carries, and that of the free path needn't be the product of the other two. These medians follow whichever modes still carry the heat, so more scattering can raise them.", "Branches are counted from the lowest at each wavevector.", "The phonons' mesh has 243 wavevectors, and a listed mode's share of the heat is that of all its equivalent wavevectors together. The modes nearest Γ also stand for the longer waves that the mesh misses, so their shares, and those of the lowest frequencies, depend on the mesh.", "Tunnelling between branches is in the conductivity, and is left out of the shares of the heat and of the medians.", "An element's sites are numbered in the order in which the structure lists them.", "Wavevectors q are in the reciprocal axes of the conventional cell.", "The remaining notes are on the crystal's structure and ground state.", "The gap in r²SCAN is typically 20 to 30% too narrow, by our tests."], "structure": {"cell": {"a": 13.388, "b": 5.581, "c": 5.38}, "sites": [["Ba", "2a", 0, 0.1987, 0], ["B", "4b", 0.1243, 0.6715, 0.4076], ["B", "4b", 0.248, 0.1761, 0.4302], ["S", "2a", 0, 0.8093, 0.5247], ["S", "4b", 0.1284, 0.7126, 0.0527], ["S", "4b", 0.1283, 0.3415, 0.5037], ["S", "4b", 0.2371, 0.8459, 0.5536]], "relaxed_in": "r²SCAN", "starting_structure": "a calculated one from the Alexandria database"}, "values": {"conductivity_W_per_m_K": 5.8, "conductivity_by_axis_W_per_m_K": {"a": 4.4, "b": 6.4, "c": 6.7}, "isotopically_pure_conductivity_W_per_m_K": 6.0, "conductivity_in_100_nm_grains_W_per_m_K": 3.4, "conductivity_by_axis_within_one_100_nm_grain_W_per_m_K": {"a": 2.2, "b": 3.9, "c": 4.1}, "frequency_below_which_heat_is_carried_in_100_nm_grains_cm-1": {"50%": 127, "90%": 320}, "percent_of_heat_by_the_lowest_three_branches_in_100_nm_grains": 32, "lattice_thermal_diffusivity_mm2_per_s": 3.2, "isochoric_heat_capacity_MJ_per_m3_K": 1.84, "heat_carriers": {"median_free_path_nm": 100, "median_speed_km_per_s": 3.0, "median_lifetime_ps": 23, "percent_of_heat_capacity_that_carries_half_the_heat": 0.38}, "frequency_below_which_heat_is_carried_cm-1": {"50%": 47, "90%": 295}, "percent_of_heat_by_frequency_cm-1": {"0 to 50": 52, "50 to 100": 13, "100 to 150": 10, "150 to 200": 6, "200 to 250": 4, "250 to 300": 6, "300 to 350": 6, "over 350": 3}, "percent_of_heat_by_branch": {"1": 28, "2": 21, "3": 10, "4": 1, "5": 4, "6": 0, "7 to 72": 36}, "modes_that_carry_the_most_heat": [{"branch": 1, "at": "q = (0, 0, 1/9)", "equivalent_wavevectors": 2, "frequency_cm-1": 24, "speed_km_per_s": 3.4, "lifetime_ps": 200, "percent_of_heat": 6.0}, {"branch": 1, "at": "q = (0, 1/9, 0)", "equivalent_wavevectors": 2, "frequency_cm-1": 24, "speed_km_per_s": 3.5, "lifetime_ps": 170, "percent_of_heat": 5.1}, {"branch": 2, "at": "q = (0, 0, 1/9)", "equivalent_wavevectors": 2, "frequency_cm-1": 29, "speed_km_per_s": 4.0, "lifetime_ps": 100, "percent_of_heat": 4.2}, {"branch": 3, "at": "q = (1/3, 0, 0)", "equivalent_wavevectors": 2, "frequency_cm-1": 47, "speed_km_per_s": 5.3, "lifetime_ps": 39, "percent_of_heat": 3.7}, {"branch": 2, "at": "q = (0, 1/9, 0)", "equivalent_wavevectors": 2, "frequency_cm-1": 28, "speed_km_per_s": 4.0, "lifetime_ps": 92, "percent_of_heat": 3.5}, {"branch": 1, "at": "q = (1/3, 1/9, 0)", "equivalent_wavevectors": 4, "frequency_cm-1": 37, "speed_km_per_s": 3.0, "lifetime_ps": 63, "percent_of_heat": 3.0}, {"branch": 1, "at": "q = (0, 1/9, 1/9)", "equivalent_wavevectors": 4, "frequency_cm-1": 39, "speed_km_per_s": 3.6, "lifetime_ps": 50, "percent_of_heat": 2.9}, {"branch": 3, "at": "q = (0, 1/9, 0)", "equivalent_wavevectors": 2, "frequency_cm-1": 43, "speed_km_per_s": 5.8, "lifetime_ps": 35, "percent_of_heat": 2.9}], "heat_capacity_weighted_anharmonic_linewidth_percent_of_frequency": 0.97, "cubic_forces_at_classical_thermal_displacements_percent_of_harmonic": 14, "four_phonon_percent_of_heat_carrying_phonons_scattering": 6, "tunnelling_percent_of_conductivity": 4}, "ground_state": {"method": "r²SCAN", "program": "dft", "energy_above_hull_meV_per_atom": 15, "magnetic_order": "none"}, "notes_on_the_results": {"notes": ["The conductivity would be 8% higher without four-phonon scattering, and 1% lower in the relaxation-time approximation.", "Our own correction for the longest sound waves, which phono3py's mesh samples poorly, gives 19% of the conductivity.", "The grains' walls are taken to scatter every phonon. The conductivity in grains includes 0.25 W/(m K) of tunnelling, which was calculated again with the walls' scattering added to the modes' widths. The values by axis within one grain include tunnelling.", "Tunnelling isn't calculated again for the mean values without four-phonon scattering and with one isotope of each element, but is held at 0.25 W/(m K).", "By the fitted force constants, the lowest optical mode at Γ is 62 cm⁻¹, moving the atoms mostly along b, with 85% of its kinetic energy on Ba and 14% on S (10% on S2); and the lowest mode of the waves that double the cell, at q = (1/2, 0, 0), is 46 cm⁻¹, with 60% of its kinetic energy on Ba and 34% on S (12% on S2 and 10% on S3). A mode can be low because its atoms are heavy, so these shares needn't show which atom is held most loosely.", "A separate calculation of its harmonic spectrum, by frozen waves, found no imaginary mode at its own wavevectors."]}, "run_times": {"this_property": ["Drawing of randomly displaced supercells: 3 s on 4 vCPUs (AMD EPYC).", "r²SCAN single point, 74 runs: from 8 s (72 atoms, 12 k-points) to 39 s (120 atoms, 16 k-points) on 16 vCPUs (AMD EPYC), summing to 21 min.", "r²SCAN DFPT permittivity and Born charges with their ground state (24 atoms, 24 k-points, further k-points of its own for the field's response): 25 s on 16 vCPUs (AMD EPYC).", "phono3py and FourPhonon, phonon Boltzmann transport with three-phonon scattering and randomly sampled four-phonon processes, after a fit of force constants to given forces (24 atoms, 243 three-phonon q-points): 9.4 min on 16 vCPUs (AMD EPYC).", "Together these used 8.3 vCPU-hours."]}}